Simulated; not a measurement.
{"formula": "Ta4CoCu", "space_group": "P4/mcc", "property": "relaxed structure and formation energy", "method": {"name": "r²SCAN", "program": "our DFT code", "known_error": "On alloys and other crystals with few anions or none in our tests, it missed measured formation enthalpies by 0.05 eV per atom and volumes by 1.5% on average. Its competing phases and elements may have used any of our builds. Put on one zero, their energies agreed within 0.13 meV per atom in nine of ten, but about one magnetic run in fifty ended in another state."}, "notes": ["A learned potential took the relaxation's first steps, and DFT finished it. No distortion of lower symmetry was looked for, except any that an order of spins or orbitals brings, so the crystal may be unstable against one.", "The values with spin–orbit coupling rest on a further run, with no atom moved. All the others leave it out. In our tests on six compounds, our DFT code and VASP differed by 0.01 eV per atom on average in the coupling's effect on the formation energy.", "The hull is built from a list of measured and predicted phases of these elements, in the same method. Most of those were relaxed by a learned potential and then loosely by DFT, which in a few left the potential's cell as it was.", "In our tests the cohesive energies of 22 transition metals missed by 0.4 eV per atom on average, and a compound carries its elements' errors in proportion.", "The states at the Fermi level are averaged over about 0.1 eV.", "The formation energy is relative to bcc Ta, ferromagnetic fcc Co (lower in r²SCAN than its usual form) and fcc Cu.", "Our list of phases has no other structure of this formula, so none was compared.", "r²SCAN puts the magnetic metals Cr, Fe and Co too low in energy beside many of their compounds, so one that has been made can seem unstable, most of all where that element is among its competing phases. In our tests, the formation energies of CoSb, Co₂P, Zr₂Co, HfCo₂, FeGe, FeSi and Cr₃Si lay about 0.1 to 0.2 eV per atom above measured ones, but those of Pt's alloys with Cr or Fe (CrPt₃, FePt, FePt₃ and Fe₃Pt) lay about as far below."], "structure": {"cell": {"a": 6.188, "c": 4.907}, "sites": [["Ta", "8m", 0.1515, 0.3338, 0], ["Co", "2a", 0, 0, 0.25], ["Cu", "2c", 0.5, 0.5, 0.25]], "relaxed_in": "r²SCAN", "before_relaxation": {"source": "a calculated one from the Alexandria database", "space_group": "P4/mcc", "cell": {"a": 6.237, "c": 4.924}, "sites": [["Ta", "8m", 0.1512, 0.3345, 0], ["Co", "2a", 0, 0, 0.25], ["Cu", "2c", 0.5, 0.5, 0.25]]}}, "values": {"formation_energy_eV_per_atom": -0.077, "energy_above_hull_meV_per_atom": 17, "cohesive_energy_eV_per_atom": 6.82, "band_gap_eV": 0.0, "states_at_fermi_level_per_eV_per_atom": 1.0, "unenhanced_sommerfeld_coefficient_mJ_per_K2_per_mol_of_atoms": 2.35, "density_g_per_cm3": 14.96, "volume_Å3_per_atom": 15.66, "magnetic_order": "none", "formation_energy_with_spin_orbit_eV_per_atom": -0.088, "band_gap_with_spin_orbit_eV": 0.0, "states_at_fermi_level_with_spin_orbit_per_eV_per_atom": 0.99, "dimensions_of_bonding": 3, "is_polar": false, "nearest_neighbours_Å": {"Co–Co": 2.45, "Cu–Cu": 2.45, "Ta–Co": 2.58}, "neighbours": {"Ta": "2 Co at 2.58 Å, 2 Cu at 2.69 Å and 11 Ta at 2.78 to 3.38 Å", "Co": "2 Co at 2.45 Å and 8 Ta at 2.58 Å", "Cu": "2 Cu at 2.45 Å and 8 Ta at 2.69 Å"}, "lowest_mixture_of_other_formulas": [{"formula": "Ta2Co", "space_group": "I4/mcm", "share_of_atoms": 0.5, "formation_energy_eV_per_atom": -0.18, "structure_is_from": "the Materials Project"}, {"formula": "Ta", "space_group": "P-42_1m", "share_of_atoms": 0.333, "formation_energy_eV_per_atom": -0.01, "lies_below_the_elements_reference": true, "structure_is_from": "the Materials Project"}, {"formula": "Cu", "share_of_atoms": 0.167}], "energy_above_that_mixture_meV_per_atom": 17}, "notes_on_the_results": {"notes": ["No lower state came from starting with parallel or opposed spins."]}, "run_times": {"relaxation_and_ground_state": ["The learned potential PET-OMat, first guess at the structure, which DFT may not use (12 atoms): 9 s on 4 vCPUs (Intel Xeon).", "Our DFT code, r²SCAN single point, 9 runs (12 atoms): from 9 s (160 k-points, light settings) to 25 s (160 k-points, spin-polarised, light settings) on 4 vCPUs (AMD EPYC), summing to 2.4 min.", "Our DFT code, r²SCAN single point, 4 runs (24 atoms, spin-polarised, light settings): from 13 s (80 k-points) to 21 s (100 k-points) on 16 vCPUs (AMD EPYC), summing to 64 s.", "Our DFT code, r²SCAN relaxation (12 atoms, 200 k-points, 5 steps): 11 s on 16 vCPUs (AMD EPYC).", "Our DFT code, r²SCAN single point with band energies (12 atoms, 250 k-points, bands at 138 k-points): 12 s on 16 vCPUs (AMD EPYC).", "Our DFT code, r²SCAN single point with density of states (12 atoms, 108 k-points, 864-point k-mesh for the density of states): 28 s on 4 vCPUs (AMD EPYC).", "Our DFT code, r²SCAN+SOC single point with density of states (12 atoms, 108 k-points, 864-point k-mesh for the density of states): 26 s on 16 vCPUs (AMD EPYC).", "Together these used 42 vCPU-minutes."]}}